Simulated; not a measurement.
{"formula": "TaN", "space_group": "Fm-3m", "property": "Bader charges", "method": {"name": "r²SCAN, with Bader's analysis of the density", "program": "our DFT code", "known_error": "In our tests on over 100 crystals, our DFT code's and VASP's mean charges of an element differed by 0.01 e in the median, and by about 0.3 e at most, in perchlorates, where our DFT code's match a calculation with all the electrons."}, "notes": ["A Bader charge is not an oxidation state: in a salt it's usually smaller, and in an alloy it also counts how the atoms share the space.", "Our own script averages the atoms' charges, and gives any maximum of the density on a bond between two like atoms of a non-metal or metalloid to those atoms.", "Electrons between the atoms, as in an electride, count as an atom's unless the density has a maximum there.", "The values leave out spin–orbit coupling."], "values": {"mean_charges_e": {"Ta": 1.95, "N": -1.95}, "mean_basin_volumes_Å3": {"Ta": 10.9, "N": 10.3}}, "structure": {"cell": {"a": 4.396}, "sites": [["Ta", "4a", 0, 0, 0], ["N", "4b", 0.5, 0.5, 0.5]], "relaxed_in": "r²SCAN", "starting_structure": "a calculated one from the Materials Project"}, "ground_state": {"method": "r²SCAN", "program": "our DFT code", "energy_above_hull_meV_per_atom": 397, "magnetic_order": "none"}, "notes_on_the_results": {"notes": ["The remaining notes are on the crystal's structure and ground state.", "The crystal lies 397 meV per atom above another structure of this formula, a measured one (COD 2106407) in space group P-62m."]}, "run_times": {"this_property": ["Our DFT code, r²SCAN single point with Bader charges (2 atoms, 21×21×21 k-mesh): 4 s on 4 vCPUs (AMD EPYC)."]}}